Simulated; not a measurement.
{"formula": "LiZr2(PO4)3", "space_group": "R-3c", "property": "Bader charges", "method": {"name": "r²SCAN, with Bader's analysis of the density", "program": "our DFT code", "known_error": "In our tests on over 100 crystals, our DFT code's and VASP's mean charges of an element differed by 0.01 e in the median, and by about 0.3 e at most, in perchlorates, where our DFT code's match a calculation with all the electrons."}, "notes": ["A Bader charge is not an oxidation state: in a salt it's usually smaller, and in an alloy it also counts how the atoms share the space.", "Our own script averages the atoms' charges, and gives any maximum of the density on a bond between two like atoms of a non-metal or metalloid to those atoms.", "The remaining notes are on the crystal's structure and ground state.", "A real form can lie above another if it is made at high pressure or temperature. DFT can also misrank two forms, as r²SCAN puts rutile above anatase, and hcp Co above bcc.", "The gap in r²SCAN is typically 20 to 30% too narrow, by our tests."], "structure": {"cell": {"a": 8.852, "c": 21.896}, "sites": [["Li", "6b", 0, 0, 0], ["Zr", "12c", 0, 0, 0.1424], ["P", "18e", 0.2941, 0, 0.25], ["O", "36f", 0.0018, 0.1949, 0.307], ["O", "36f", 0.0205, 0.1906, 0.92]], "relaxed_in": "r²SCAN", "starting_structure": "a calculated one from the Materials Project"}, "values": {"mean_charges_e": {"Li": 0.94, "Zr": 2.81, "P": 3.91, "O": -1.53}, "mean_basin_volumes_Å3": {"Li": 4.2, "Zr": 10.0, "P": 2.8, "O": 17.3}}, "ground_state": {"method": "r²SCAN", "program": "our DFT code", "energy_above_hull_meV_per_atom": 18, "magnetic_order": "none"}, "notes_on_the_results": {"notes": ["The basins leave out 3% of the cell, where the density is under 0.001 electrons per bohr³.", "The remaining notes are on the crystal's structure and ground state.", "The crystal lies 18 meV per atom above another structure of this formula, a measured one (COD 1520927) in space group P2_1/c."]}, "run_times": {"this_property": ["Our DFT code, r²SCAN single point with Bader charges (36 atoms, 108 k-points): 14 s on 16 vCPUs (AMD EPYC)."]}}